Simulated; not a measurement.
{"formula": "BaMg2As2", "space_group": "I4/mmm", "property": "refractive index and optical absorption", "method": {"name": "r²SCAN+rVV10 by independent particles, moved to HSE06's gap, without excitons, local fields, phonons or spin–orbit coupling", "program": "dft", "known_error": "In our tests on 54 crystals with direct gaps over 1.2 eV, it missed the refractive index measured below the gap by 3% on average, while Abbe numbers were about a quarter too high, and absorption near the edge was often only half the measured."}, "notes": ["The onsets share the error of HSE06's gap. In our tests on 150 semiconductors to which it gave 1 to 4 eV, HSE06 missed the measured gap by 0.3 eV on average, and was up to about 1 eV too narrow in ionic ones."], "caution": "Some of these results are doubtful; see the notes after them.", "values": {"refractive_index_at_long_wavelengths": 2.93, "electronic_permittivity": 8.57, "refractive_index_at_589_nm": 3.48, "refractive_index_at_589_nm_by_polarisation": {"across c": 3.35, "along c": 3.74}, "birefringence_at_long_wavelengths": 0.167, "birefringence_at_589_nm": 0.391, "abbe_number": null, "onset_of_direct_absorption_at_1_per_μm_eV": 2.01, "onset_above_band_gap_eV": 0.92, "onset_of_direct_absorption_at_10_per_μm_eV": 2.66, "direct_absorption_at_589_nm_per_μm": 4.1, "efficiency_of_an_ideal_solar_cell_0.5_μm_thick_by_direct_absorption_percent": 10.9}, "structure": {"cell": {"a": 4.314, "c": 13.715}, "sites": [["Ba", "2a", 0, 0, 0], ["Mg", "4d", 0, 0.5, 0.25], ["As", "4e", 0, 0, 0.3637]], "relaxed_in": "r²SCAN+rVV10", "starting_structure": "a calculated one from the Alexandria database"}, "ground_state": {"method": "r²SCAN+rVV10", "program": "dft", "energy_above_hull_meV_per_atom": 30, "magnetic_order": "none"}, "notes_on_the_results": {"notes": ["Every transition is moved up by 0.34 eV, which makes the least direct gap 1.71 eV, as in HSE06. The band gap in HSE06 is 1.09 eV, and without phonons nothing is absorbed between the two.", "The transition across r²SCAN+rVV10's least direct gap, at Γ, is forbidden or nearly so: its Kane energy 2|p|²/m is under 0.01 eV. The first transition at that point whose mean Kane energy is 1 eV or more lies 0.35 eV higher.", "Some polarisation reaches 1 per μm at 1.99 eV, and at 2.11 eV all of them do, a spread of 0.11 eV. By axis, it is first reached at 1.99 eV across c and 2.11 eV along c.", "Up to 9 eV, the mean ε₂, smoothed by 0.1 eV, has peaks of 13 at 3.8 eV, 15 at 4.4 eV and 14 at 5.2 eV.", "Light of 589 nm lies above the direct gap, so the index there is the real part of a complex one, which we haven't tested and which can change fast with the wavelength. The mean index rises by 0.4443 from 656 to 486 nm, for an Abbe number of 5.6, which doesn't count, since the crystal absorbs at or near those wavelengths.", "Sunlight (AM1.5G) offers 44.5 mA/cm² above the band gap of 1.09 eV, of which a film 500 nm thick on a mirror, with no reflection at its front, absorbs 15.5 by direct transitions. With only the radiative loss of a perfect absorber with that gap, a film's efficiency would be 10.9%. With so indirect a gap a real film also absorbs with a phonon's help, as silicon does, and could be far more efficient.", "The remaining notes are on the crystal's structure and ground state.", "The crystal lies 30 meV per atom above another structure of this formula, one from the Materials Project in space group P-3m1.", "At its size, the gap in r²SCAN+rVV10 is typically 20 to 40% too narrow, by our tests, and can be under half the real one."]}, "run_times": {"this_property": ["HSE06 single point with band energies (5 atoms, 147 k-points, bands at 5 k-points): 14 s on 16 vCPUs (AMD EPYC).", "r²SCAN+rVV10 single point with independent-particle optics (5 atoms, 243 k-points, 59 bands, k·p interpolation between the k-points): 22 s on 4 vCPUs (AMD EPYC).", "r²SCAN+rVV10 single point with independent-particle optics (5 atoms, 243 k-points, 1 k-point for the optics, 14 empty bands): 8 s on 4 vCPUs (AMD EPYC).", "Together these used 5.7 vCPU-minutes."]}}